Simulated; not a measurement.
{"formula": "C12H12Cu2O4S4", "space_group": "P2_1/c", "property": "band gap under pressure", "method": {"name": "r²SCAN+rVV10, from cells of slightly less and more volume with the shape and atoms relaxed, at 0 K", "program": "dft", "known_error": "In our tests of r²SCAN on nine mostly stiff crystals without moments, the gap's dE/d ln V was on average 1.0 eV from the measured one and its dE/dP 7 meV per GPa, though a soft crystal's error per GPa can be many times that."}, "notes": ["The remaining notes are on the crystal's structure and ground state.", "r²SCAN binds monovalent Cu in oxides too weakly against divalent Cu and the metal, by about 0.1 eV for each Cu atom in our test against measurement. So it makes Cu₂O unstable against CuO and Cu, though the real one is stable.", "r²SCAN+rVV10 puts Cu's and Ag's filled d levels too high, so such a compound's gap is typically 0.6 to 1.1 eV too narrow, and can close."], "caution": "Some of these results are doubtful; see the notes after them.", "structure": {"cell": {"a": 6.718, "b": 12.681, "c": 9.897, "beta": 112.32}, "sites": [["Cu", "4e", 0.0333, 0.2007, 0.0874], ["H", "4e", 0.0138, 0.0339, 0.6215], ["H", "4e", 0.0744, 0.6053, 0.1352], ["H", "4e", 0.1944, 0.064, 0.4149], ["H", "4e", 0.2547, 0.7213, 0.7613], ["H", "4e", 0.3555, 0.6153, 0.8859], ["H", "4e", 0.4621, 0.213, 0.6265], ["C", "4e", 0.0278, 0.0436, 0.3501], ["C", "4e", 0.2132, 0.1707, 0.8481], ["C", "4e", 0.2795, 0.5199, 0.4284], ["C", "4e", 0.3602, 0.0817, 0.9282], ["C", "4e", 0.3748, 0.6987, 0.8667], ["C", "4e", 0.4197, 0.602, 0.5003], ["O", "4e", 0.127, 0.2263, 0.9153], ["O", "4e", 0.1926, 0.1824, 0.7169], ["S", "4e", -0.0041, 0.541, 0.3394], ["S", "4e", 0.3256, 0.7322, 0.5116]], "relaxed_in": "r²SCAN+rVV10", "starting_structure": "a measured one from the Crystallography Open Database"}, "values": {"gap_slope_with_pressure_meV_per_GPa": null, "gap_slope_with_log_volume_eV": null, "least_direct_gap_slope_with_log_volume_eV": null, "hydrostatic_bulk_modulus_GPa": null}, "ground_state": {"method": "r²SCAN+rVV10", "program": "dft", "energy_above_hull_meV_per_atom": 230, "band_gap_eV": 1.71, "magnetic_order": "none"}, "notes_on_the_results": {"notes": ["Under pressure the structure rearranges, with atoms moving by up to 0.24 Å, so the numbers that follow may be far off, and don't count as results. With 2% less and more volume (steps of 0.02 in ln V), and the shape and atoms relaxed, the pressure changes by +0.35 and −0.35 GPa, which is a bulk modulus of 17.4 GPa. Each 1% of volume changes a by 0.15%, b by 0.15% and c by 0.60%, and the angles too. The r²SCAN+rVV10 gap changes by +26 meV when squeezed and by −28 meV when stretched, so dE/d ln V is −1.35 eV and dE/dP is 77.9 meV per GPa. The least direct gap changes by +22 meV when squeezed and by −23 meV when stretched, so its dE/d ln V is −1.12 eV and its dE/dP is 64.7 meV per GPa."]}, "run_times": {"this_property": ["r²SCAN+rVV10 relaxation in a fixed cell, 7 runs (68 atoms, 48 k-points): from 41 s (6 steps) to 96 s (9 steps) on 16 vCPUs, summing to 7.0 min.", "r²SCAN+rVV10 single point with band energies, 3 runs (68 atoms, 12 k-points): from 13 s (bands at 24 k-points) to 24 s (bands at 42 k-points) on 16 vCPUs, summing to 60 s.", "Together these used 2.1 vCPU-hours."]}}